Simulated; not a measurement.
{"film": "amorphous In–Ga–Zn oxide (In:Ga:Zn = 1:1:2)", "defect": "one H in an oxygen vacancy", "method": "Plane-wave PAW DFT in VASP 6.6.1, with the potentials In_d, Ga_d_GW, Zn, O and H, at 450 eV, in a periodic amorphous cell of about 72 metal atoms, made self-consistent at the one k-point (¼, ¼, ¼). Each run begins with a rough one in PBEsol, which in a charged cell gives a BRMIX warning, as it starts from neutral atoms. Every run is a single point at a structure that r²SCAN relaxed in our DFT code, in a cell that a learned potential had quenched. A defect's structure is a minimum from a search about one site. It needn't be the lowest there, nor its charge the stable one. The cell has one defect for about 100 O, and a uniform background cancels any charge. Its O are matched to the perfect film's by the least movement, which also names any vacant site, and a distance from the defect is from the nearest of that site and its H. r²SCAN and LAK are meta-GGAs, and HSE06 is a screened hybrid. A shift is a core electron's binding energy, as XPS sees it, less its element's mean in the perfect cell. An initial-state shift has no hole, and is that of the depth of r²SCAN's 1s level, for the metals too. A shift with the hole comes from the cost in total energy of taking an electron from one atom's O 1s, In 3d, Ga 2p or Zn 2p shell and out of the cell, while the valence electrons relax, without spin, and the atoms and the other core electrons are held. That cost less the 1s level's depth is set against its mean over eight O, or two atoms of that metal, drawn at random from the perfect cell, and the difference is added to the initial-state shift. A defect's cell is aligned with the perfect one on the levels of the half of the atoms that lie furthest from the defect. The atoms described are any hydroxyl's O, the nearest metal to any H on metal and, where electrons are trapped, the nearby metal or pair of metals whose spheres gain most s electrons in r²SCAN. Beside an H, those must also match the metals that hold the electrons in our DFT code. If that leaves no O or no metal, the most changed one is added, which is that within 4 Å whose 1s level the defect moves most, up or down. In, Ga and Zn count as bonded to O within 2.65, 2.35 and 2.5 Å, and to H within 2.45, 2.2 and 2.25, and H to O within 1.3.", "film's_making": "The film is modelled by 8 cubic, periodic and stoichiometric cells of 162 atoms, with no surface and no hydrogen of their own. A learned potential cooled each from a melt, at 30 K/ps from 1,900 to 700 K, at no pressure. Most compositions were cooled more slowly, but those like this one then tend to crystallise. r²SCAN relaxed the cells to zero pressure, though a cube keeps a shear stress of about 1 GPa, and aged them: it put a vacancy (neutral, and +2) or a proton at each O, or a hydride beside each metal atom, relaxed, undid that and relaxed again, and kept any form that was over 0.04 eV lower with no O–O or metal–metal bond. A wider search can still find lower ones. A sputtered or ALD film isn't made so, and its structure may differ.", "known_errors": "An initial-state shift can have the wrong sign beside a defect: in our first 450 or so defects, r²SCAN's hole added 0.4 to 1.0 eV at a hydroxyl, and took 0.3 to 1.0 eV from a metal with trapped electrons, 0.2 ± 0.1 from a hydride's metal and 0.1 ± 0.2 from an O beside a vacancy. Beside a charged defect that was alone, with no free carriers, the shifts would be roughly 0.2 eV higher for each positive charge and lower for each negative one, which can be 100% of them, and that isn't added. The few drawn atoms leave the zero of the shifts with a hole unsure by about 0.04 eV, or 8% of a shift of 0.5 eV. In five defects' cells, a cutoff of 600 eV or four k-points moved r²SCAN's shifts by at most 0.01 eV, or 2% of their mean size. Between gases, such shifts were within about 5% of those of PySCF with all electrons, though each metal had only two or three gases. No larger cell was tried, and no second code has repeated a film.", "lab_check": "Against hydroxyls' measured O 1s shifts in eight crystalline hydroxides and oxyhydroxides, r²SCAN's were 14% (0.16 eV) off on average, mostly too small, which passes our bar of 25%. LAK's and HSE06's were 12% off. In amorphous InGaZnO₄, ZnGa₂O₄ and ZnAl₂O₄, seven separations of O 1s from a metal's line, less the same in that metal's own oxide, were 92% (0.23 eV) off in r²SCAN, which misses that bar, though the sources themselves scatter by 0.1 to 0.3 eV. The shifts of metal–metal bonds in GaSe and InSe had the right sign and were 33% too small, but are too few for a test. No shift at a vacancy or a hydride was checked.", "series": "XPS shifts: single H atoms in oxygen vacancies in amorphous In–Ga–Zn oxide (In:Ga:Zn = 1:1:2)", "cell": {"name": "cell 7, site 139", "atoms_with_no_defect": "In18 Ga18 Zn36 O90", "side_Å": 12.91, "film's_density_g/cm³": 5.67}, "charge": "−1", "hydrogen_is": "H on metal", "metals_about_the_vacant_site_in_the_perfect_film": "GaZn3", "atoms_within_4_Å_of_the_defect_or_described_below,_by_their_numbers_in_this_cell,_xyz_in_Å": "the vacant site: 1.12 3.04 1.05; H 161: 0.00 0.00 0.00; Zn 69: 0.03 2.28 1.75; Ga 28: 2.03 3.53 2.30; Ga 34: -0.51 -1.12 1.15; Zn 65: -1.54 0.60 -0.89; Zn 54: 1.70 0.22 -0.80; O 126: -1.13 2.28 0.16; O 110: -0.43 -2.67 0.14; O 88: 3.74 3.58 1.48; O 98: 0.87 -1.32 2.29; Zn 40: -0.20 3.30 -1.45; O 158: 1.85 5.42 2.44; O 94: 1.75 -1.42 -1.83; O 95: -2.22 -0.80 1.76; O 113: 1.49 1.96 -1.74; O 117: -1.21 0.90 -2.69; O 114: -2.81 -0.85 -0.97; O 144: 3.03 0.32 0.57; Zn 64: 0.26 -2.75 -1.68; O 128: 2.58 2.98 4.00; Zn 44: 4.18 1.81 0.75; Zn 53: 3.83 4.69 -0.17; O 119: -0.68 1.05 3.28; O 131: -0.10 5.32 -1.48; O 87: -0.50 4.03 4.17; Zn 56: 0.43 1.44 -3.43; Ga 20: -3.36 -1.68 0.58; O 96: 4.36 2.90 -1.03; O 112: 2.70 5.67 -1.32", "about_this_form": ["A wider search in r²SCAN has since found a lower form at this site and charge.", "Its H is bonded as at charge +1, and metals nearby trap the two further electrons. Except in Ga-rich films with no In, such forms nearly always lie over their site's form at +1 in HSE06, even with the Fermi level at the conduction edge."], "atoms": [{"line": "O 1s of atom 131", "is": "the most changed O within 4 Å", "neighbours_(and_how_many_O_each_metal_has)": "Zn at 2.00 Å (4 O), Zn at 2.02 Å (4 O), Zn at 2.03 Å (4 O), In at 2.17 Å (6 O)", "from_the_defect_Å": 3.62, "in_the_perfect_film": "Zn at 1.96 Å (4 O), Zn at 2.00 Å (4 O), In at 2.08 Å (5 O), Zn at 2.27 Å (4 O)", "moved_from_there_Å": 0.14, "initial-state_shift_in_r²SCAN_eV": -0.24, "of_which_the_change_from_the_perfect_film_eV": -0.66, "shift_with_the_hole_eV": {"r²SCAN": -0.42, "LAK": -0.44, "HSE06": -0.45}}, {"line": "Ga 2p of atom 34", "is": "the nearest metal to an H on metal", "neighbours": "O at 1.81, 1.84 and 1.85 Å; H at 1.69 Å; nearest metal Zn at 2.87 Å", "from_the_defect_Å": 1.69, "in_the_perfect_film": "O at 1.82, 1.83, 1.85 and 1.86 Å; nearest metal In at 2.91 Å", "moved_from_there_Å": 0.07, "initial-state_shift_in_r²SCAN_eV": 0.62, "of_which_the_change_from_the_perfect_film_eV": 0.78, "shift_with_the_hole_eV": {"r²SCAN": 0.37, "LAK": 0.39, "HSE06": 0.4}}, {"line": "Zn 2p of atom 69", "is": "a metal with a share of the trapped electrons", "neighbours": "O at 1.97 and 2.09 Å; nearest metal Ga at 2.42 Å", "from_the_defect_Å": 1.5, "in_the_perfect_film": "O at 1.90, 1.97, 2.05 and 2.06 Å; nearest metal Zn at 2.86 Å", "moved_from_there_Å": 0.61, "s_electrons_gained_in_r²SCAN": 0.13, "initial-state_shift_in_r²SCAN_eV": 1.14, "of_which_the_change_from_the_perfect_film_eV": 1.04, "shift_with_the_hole_eV": {"r²SCAN": 0.64, "LAK": 0.61, "HSE06": 0.62}}, {"line": "Ga 2p of atom 28", "is": "a metal with a share of the trapped electrons", "neighbours": "O at 1.87, 1.90 and 1.90 Å; nearest metal Zn at 2.42 Å", "from_the_defect_Å": 1.63, "in_the_perfect_film": "O at 1.81, 1.82, 1.84 and 1.86 Å; nearest metal Zn at 2.91 Å", "moved_from_there_Å": 0.28, "s_electrons_gained_in_r²SCAN": 0.1, "initial-state_shift_in_r²SCAN_eV": -0.22, "of_which_the_change_from_the_perfect_film_eV": 0.34, "shift_with_the_hole_eV": {"r²SCAN": -0.73, "LAK": -0.76, "HSE06": -0.8}}], "other_atoms_within_4_Å": {"columns": "the atom (and its neighbours), its distance from the defect in Å, its initial-state shift in r²SCAN, and the change in that from the perfect film, in eV", "rows": ["Zn 65 (3 O and 1 H, was 4 O) 1.88 0.63 0.78", "Zn 54 (3 O and 1 H, was 4 O) 1.89 0.91 1.06", "O 126 (GaZn3) 2.54 0.39 0.25", "O 110 (In2GaZn) 2.71 0.19 0.14", "O 88 (GaZn3) 2.71 0.21 0.00", "O 98 (InGaZn) 2.78 -0.11 0.28", "Zn 40 (4 O) 2.84 0.36 0.22", "O 158 (In2Ga) 2.85 -0.20 -0.05", "O 94 (In2Zn2) 2.90 0.28 0.20", "O 95 (InGa2) 2.95 0.51 0.25", "O 113 (GaZn3) 3.01 0.79 0.25", "O 117 (Zn3, was InZn3) 3.08 -0.76 -0.47", "O 114 (InGaZn) 3.09 -0.04 0.05", "O 144 (GaZn2) 3.10 0.24 0.31", "Zn 64 (4 O) 3.23 -0.08 0.04", "O 128 (GaZn2) 3.30 -0.48 -0.24", "Zn 44 (4 O) 3.31 0.05 0.09", "Zn 53 (4 O) 3.40 0.15 -0.09", "O 119 (InGaZn2) 3.49 0.41 -0.07", "O 87 (InGaZn) 3.65 0.19 0.07", "Zn 56 (4 O) 3.75 0.24 0.23", "Ga 20 (4 O) 3.80 0.09 0.12", "O 96 (InGaZn2) 3.85 0.22 -0.02", "O 112 (InZn2) 3.88 -0.56 -0.31"]}, "initial-state_shifts_in_r²SCAN_of_the_cell's_89_O": {"mean_change_from_the_perfect_film_of_the_17_within_4_Å_eV": 0.0, "greatest_eV": {"here": 0.79, "at_the_same_sites_in_the_perfect_film": 0.88}, "number_over_+0.8_eV": {"here": 0, "at_the_same_sites_in_the_perfect_film": 2}}, "rough_addition_to_the_shifts_beside_the_defect_if_it_were_alone,_with_no_background_or_free_carriers,_as_a_point_charge_in_the_film's_calculated_static_permittivity_eV": -0.23, "mean_seconds_for_one_hole_on_16_vCPUs,_with_the_last_two_starting_from_r²SCAN's_orbitals": {"the start in PBEsol": 280, "r²SCAN": 512, "LAK": 542, "HSE06": 3075}, "run_times": ["r²SCAN ground state, with core levels and field gradients, in VASP, 2 runs (162 atoms): 710 to 720 s each on 16 vCPUs (AMD EPYC, Intel Xeon).", "single points with a core hole in r²SCAN, then LAK, then HSE06, in VASP, 4 runs (162 atoms): 3,851 to 4,652 s each on 16 vCPUs (AMD EPYC).", "LAK ground state, with core levels and field gradients, in VASP (162 atoms): 589 s on 16 vCPUs (AMD EPYC).", "HSE06 ground state, with core levels and field gradients, in VASP (162 atoms): 2,768 s on 16 vCPUs (AMD EPYC)."]}